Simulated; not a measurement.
{"formula": "PbRhPuO6", "space_group": "P-31c", "property": "magnetic ground state among collinear orders", "method": {"name": "r²SCAN+U (U = 1 eV on Pu)", "program": "dft", "known_error": "Our tests don't give its error for the magnetic order of a compound of Np or Pu, and it can choose the wrong order, or give one to a crystal that really has none."}, "notes": ["The moments are spins alone, and a site's is that within a sphere whose radius is about 0.4 of its atom's shortest bond.", "The values with spin–orbit coupling rest on a further run, with no atom moved and the spins started along c. All the others leave it out. A small change in an actinide's spin doesn't show that the coupling matters little.", "The moments on plutonium are the spins alone, without the orbital moment, which opposes the spin and is usually as large or larger. The real moments on plutonium, and their order, may be quite different, or they may vanish."], "caution": "Some of these results are doubtful; see the notes after them.", "values": {"magnetic_order": "antiferromagnetic", "kind_of_order_is_decided_in_this_method": true, "net_moment_μB_per_formula_unit": 0.0, "site_moments_μB": {"Rh": [0.12, -0.12], "Pu": [1.6, -1.6], "O": [0.11, -0.11]}, "with_spin_orbit": {"sizes_of_spin_moments_μB": {"Pu": 1.38}}, "without_it_on_the_same_k_points": {"sizes_of_spin_moments_μB": {"Pu": 1.6}}, "list_of_orders": [{"order": "the ground state's order (spins opposed in none of the Pu–Pu pairs at 5.24 Å and all at 6.33 Å)", "energy_meV_per_magnetic_atom": -4.3}, {"order": "spins opposed in 2/3 of the Pu–Pu pairs at 5.24 Å and 1/3 at 6.33 Å", "energy_meV_per_magnetic_atom": -2.2}, {"order": "spins opposed in none of the Pu–Pu pairs at 5.24 Å and half at 6.33 Å", "energy_meV_per_magnetic_atom": -2.2}, {"order": "spins opposed in 2/3 of the Pu–Pu pairs at 5.24 Å and half at 6.33 Å", "energy_meV_per_magnetic_atom": -0.8}, {"order": "parallel spins", "energy_meV_per_magnetic_atom": 0}]}, "structure": {"cell": {"a": 5.238, "c": 11.115}, "sites": [["Pb", "2b", 0, 0, 0], ["Rh", "2c", "1/3", "2/3", 0.25], ["Pu", "2d", "2/3", "1/3", 0.25], ["O", "12i", 0.0029, 0.3603, 0.1483]], "relaxed_in": "r²SCAN+U (U = 1 eV on Pu)", "starting_structure": "a calculated one from the Alexandria database"}, "ground_state": {"method": "r²SCAN+U", "program": "dft", "energy_above_hull_meV_per_atom": 211}, "notes_on_the_results": {"notes": ["By their coarse meshes of k-points, the list's energies can be several meV off.", "Spins are parallel out to 5.24 Å, and opposed in all of the Pu–Pu pairs at 6.33 Å and in all at 8.21 Å. The spins form alternating (001) layers, 5.6 Å apart.", "This is the lowest state found from seven collinear starts. The list's distances and energies, per Pu, are from rougher runs with fewer k-points, on the structure relaxed from parallel spins. With the full k-points, and relaxed only where that promised a gain, this state lies 4.3 meV per Pu below parallel spins. Relaxing this order promised next to no gain, so its structure is the one to which the parallel start relaxed. The list leaves out further states, from +0.7 up.", "The electrons with a U may settle in several states, and this is the lowest that a search found in this cell."]}}